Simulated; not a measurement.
{"formula": "ZrO2", "space_group": "P2_1/c", "property": "the elastic constants, and the bulk, shear and Young's moduli", "method": {"name": "small strains, starting from the crystal as relaxed in r²SCAN", "program": "our DFT code", "run_in": "r²SCAN", "as_run": ["Our DFT code strained the relaxed crystal, in r²SCAN."], "by_quantity": ["bulk modulus: r²SCAN, Hill's mean"], "in_general": "The cell is strained slightly along each independent direction, its atoms are relaxed, and the elastic constants are read from the stresses, in the ground state's own method and magnetic order. The moduli are Hill's means for a dense polycrystal at 0 K. They say how a perfect crystal gives at first, and nothing of when it yields or breaks. Our DFT code, VASP or ABINIT gives the forces and stresses, and our own scripts fit the constants to them. Outside our DFT code they also relax the atoms, and they correct VASP's stress for its cutoff."}, "notes": ["Our DFT code strained the relaxed crystal, in r²SCAN."], "values": {"bulk_modulus_in_GPa": 189, "shear_modulus_in_GPa": 92, "Young's_modulus_in_GPa": 237}, "structure": {"cell": {"a": 5.154, "b": 5.226, "c": 5.332, "beta": 99.41}, "sites": [["Zr", "4e", 0.2239, 0.0422, 0.2903], ["O", "4e", 0.0503, 0.7428, 0.5224], ["O", "4e", 0.4313, 0.1673, 0.6551]], "relaxed_in": "r²SCAN", "starting_structure": "a measured one from the Crystallography Open Database"}, "notes_on_the_results": {"notes": ["Elastic constants in GPa (atoms relaxed under strains of about 1%, x along a and y in the plane of a and b): C₁₁ = 320, C₁₂ = 175, C₁₃ = 88.5, C₂₂ = 397, C₂₃ = 165, C₃₃ = 250, C₄₄ = 86.1, C₅₅ = 88.7, C₆₆ = 129, C₁₅ = 47.5, C₂₅ = −6.0, C₃₅ = 9.0, C₄₆ = −9.8.", "A polycrystal, by Hill's mean: bulk modulus 189 GPa, shear modulus 91.6 GPa, Young's modulus 237 GPa, Poisson's ratio 0.29."]}, "run_times": {"this_calculation": ["Our DFT code, r²SCAN relaxation in a fixed cell for the elastic constants, 9 runs (12 atoms, 126 k-points): from 9 s (3 steps) to 47 s (7 steps) on 16 vCPUs, summing to 3.7 min."]}}